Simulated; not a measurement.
{"material": "amorphous Fe₅₁Ni₃₄B₁₅", "nominal_atomic_percent": {"B": 15.0, "Fe": 51.0, "Ni": 34.0}, "how_its_cells_were_made": "The learned potential PET-OMat-S 1.0 cooled 4 melts of about 100 atoms (starting temperature 2600 to 3000 K) at 71 to 82 K/ps, with its pressure corrected to DFT's, to 45% of their starting temperature, and then to 300 K in a few ps. VASP, in r²SCAN at one k-point, with collinear spin from a ferromagnetic start, then relaxed each glass's atoms and volume at 0 K. So fast a quench leaves more disorder than a real glass has, and the composition may really crystallise or unmix.", "cell": "Number 3 of 4. One cell's values scatter about the glass's.", "atoms_in_the_cell": {"B": 14, "Fe": 49, "Ni": 33}, "structure": {"method": "A learned potential's quench, relaxed in r²SCAN by VASP.", "cubic_cell_side_angstrom": 10.067, "positions_angstrom": {"B": [[7.91, 1.99, 6.74], [4.71, 9.26, 5.76], [4.44, 3.59, 9.35], [6.04, 3.52, 8.64], [7.97, 5.36, 1.28], [0.19, 3.82, 4.34], [2.82, 8.26, 2.54], [2.05, 6.7, 5.16], [1.04, 5.74, 2.03], [2.0, 0.93, 0.39], [0.88, 7.8, 10.03], [6.81, 5.96, 7.1], [7.32, 2.27, 2.03], [2.49, 9.85, 6.94]], "Fe": [[5.99, 4.79, 5.44], [6.93, 4.29, 2.69], [8.36, 8.9, 1.49], [0.29, 6.16, 4.04], [1.31, 3.82, 7.89], [5.99, 6.47, 3.7], [8.6, 3.45, 0.71], [6.62, 0.27, 6.75], [7.0, 2.49, 4.78], [9.53, 4.63, 2.46], [8.32, 4.53, 4.59], [7.2, 9.79, 9.14], [7.2, 5.11, 9.41], [1.01, 8.82, 8.15], [2.93, 4.96, 9.17], [8.65, 0.62, 5.27], [1.5, 8.49, 4.18], [8.96, 8.16, 9.22], [7.7, 4.13, 7.02], [0.36, 9.87, 0.27], [0.84, 2.21, 1.73], [4.94, 5.65, 0.24], [4.38, 9.83, 2.68], [0.85, 6.25, 8.6], [10.06, 5.07, 6.27], [3.5, 3.65, 1.26], [5.89, 2.59, 6.83], [3.76, 5.42, 5.06], [7.35, 0.47, 3.26], [7.95, 6.7, 5.48], [3.93, 1.27, 0.94], [1.63, 1.61, 7.17], [0.63, 7.92, 2.08], [5.38, 7.2, 6.27], [9.27, 0.64, 7.93], [0.94, 1.6, 4.37], [5.99, 3.09, 0.61], [3.59, 7.33, 8.71], [1.88, 4.06, 3.05], [5.04, 5.22, 7.81], [3.15, 2.06, 3.32], [5.19, 1.44, 8.93], [2.67, 8.87, 0.54], [3.6, 3.4, 7.25], [6.9, 7.06, 0.79], [2.01, 0.14, 2.41], [8.28, 6.74, 2.86], [6.35, 7.39, 8.55], [5.07, 8.91, 0.15]], "Ni": [[6.27, 0.61, 1.15], [9.16, 8.46, 4.38], [4.15, 8.04, 4.22], [1.89, 3.6, 5.48], [6.35, 8.53, 2.55], [2.61, 6.37, 3.21], [4.45, 7.26, 1.85], [9.67, 2.72, 6.13], [4.07, 1.08, 6.73], [8.63, 6.41, 7.76], [2.45, 5.81, 6.92], [9.6, 6.24, 0.56], [4.84, 9.13, 7.8], [8.94, 2.43, 3.26], [8.46, 8.72, 6.82], [2.31, 6.49, 0.74], [3.0, 0.25, 8.81], [2.87, 0.18, 4.91], [9.77, 0.17, 2.85], [0.64, 9.76, 5.98], [4.56, 4.61, 3.02], [5.27, 0.76, 4.67], [7.66, 2.28, 8.76], [0.44, 7.35, 6.25], [6.68, 8.75, 4.9], [0.25, 2.15, 9.41], [8.54, 1.14, 0.77], [5.44, 2.26, 2.81], [4.37, 3.04, 5.0], [9.35, 4.33, 8.71], [2.63, 2.53, 9.39], [3.0, 8.09, 6.34], [1.07, 4.3, 0.49]]}}, "density": {"method": "The volume that VASP's r²SCAN gave after the learned potential's quench.", "known_error": "Against 31 measured amorphous metals it was 3% high on average, and its root-mean-square error in a change was 9%.", "g_per_cm3": 7.85}}